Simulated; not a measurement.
{"series": "Ions by the loss of F from CoF(CO)ₙ, in the gas", "what_changes": "the number of CO ligands, n", "about": "These values are gathered from the members' own records, and the series may have further members that aren't given here. A pair of members is compared in the methods that have both. The methods disagree on it if two put it in opposite orders, each by more than any stated margin, and it's otherwise too close to tell if one is within that margin. Signs are counted likewise. A percentage is null where the mean size is within the margin. Agreement between methods doesn't show that they're right.", "quantities": [{"quantity": "the threshold at 0 K of dissociative attachment, with the electron on what is lost, in eV", "methods_and_checks": ["A threshold is the least energy that an electron has to bring for the parts at rest, with no barrier or resonance calculated, and a negative one means that the step gives out energy. Single points in PySCF, in a triple-zeta basis with diffuse functions (quadruple zeta for CCSD(T)), on ωB97X-D3(BJ) structures, with a shared spin–orbit shift and, unless the value is vertical, zero-point energy. A member may never have been made. Each ion has the lowest form that any start reached. Other isomers weren't searched for, and may lie lower. Thresholds of attachment aren't checked against measurements."], "members": [{"member": "e⁻ + CoF → Co + F⁻", "note": "The methods disagree on the spin of CoF: the quintet is lower in B2GP-PLYP-D3(BJ), by up to 0.10 eV. The relaxed CoF is taken as the triplet in every method. In ωB97M-V, CoF is a mixture of spins (⟨S²⟩ is 2.34, against 2.00 for a pure triplet), and no energy is corrected for that.", "ωB97M-V": 1.53, "PBE0-D3(BJ)": 1.31, "r²SCAN-D4": 1.41, "B2GP-PLYP-D3(BJ)": 0.91, "CCSD(T)": 1.48}, {"member": "e⁻ + CoF(CO) → Co(CO) + F⁻", "note": "In ωB97M-V, Co(CO) is a mixture of spins (⟨S²⟩ is 0.99, against 0.75 for a pure doublet), and no energy is corrected for that.", "ωB97M-V": 2.19, "PBE0-D3(BJ)": 2.27, "r²SCAN-D4": 2.29, "B2GP-PLYP-D3(BJ)": 2.45, "CCSD(T)": 2.22}, {"member": "e⁻ + CoF(CO)2 → Co(CO)2 + F⁻", "note": "The double hybrid lies 1.16 eV outside the other functionals' range for this value. Either side may be wrong, as where one determinant describes a species badly. In the reference determinant of B2GP-PLYP-D3(BJ), CoF(CO)2 is a mixture of spins (⟨S²⟩ is 2.24, against 2.00 for a pure triplet), which makes B2GP-PLYP-D3(BJ) less sure. Its own record has more doubts.", "ωB97M-V": 1.36, "PBE0-D3(BJ)": 1.37, "r²SCAN-D4": 1.42, "B2GP-PLYP-D3(BJ)": 0.2, "CCSD(T)": 1.15}, {"member": "e⁻ + CoF(CO)3 → Co(CO)3 + F⁻", "note": "The methods disagree on the spin of CoF(CO)3: the singlet is lower in B2GP-PLYP-D3(BJ), by up to 0.28 eV. The relaxed CoF(CO)3 is taken as the triplet in every method. In the reference determinant of B2GP-PLYP-D3(BJ), CoF(CO)3 is a mixture of spins (⟨S²⟩ is 2.27, against 2.00 for a pure triplet), which makes B2GP-PLYP-D3(BJ) less sure. Its own record has more doubts.", "ωB97M-V": 1.01, "PBE0-D3(BJ)": 0.89, "r²SCAN-D4": 0.85, "B2GP-PLYP-D3(BJ)": 0.87, "CCSD(T)": 0.93}], "agreement": {"margin": 0.05, "all methods": {"on_each_member's_sign": {"agree": 4, "disagree": 0}, "on_each_pair's_order": {"agree": 3, "disagree": 2, "too_close_to_tell": 1}}, "PBE0-D3(BJ) against ωB97M-V": {"on_each_member's_sign": {"agree": 4, "disagree": 0}, "on_each_pair's_order": {"agree": 5, "disagree": 1}, "mean_difference": -0.0625, "mean_absolute_difference_as_percent_of_the_mean_size": 7.1, "mean_absolute_difference_in_changes_between_members_as_percent_of_their_mean_size": 27.8}, "r²SCAN-D4 against ωB97M-V": {"on_each_member's_sign": {"agree": 4, "disagree": 0}, "on_each_pair's_order": {"agree": 5, "disagree": 0, "too_close_to_tell": 1}, "mean_difference": -0.03, "mean_absolute_difference_as_percent_of_the_mean_size": 7.2, "mean_absolute_difference_in_changes_between_members_as_percent_of_their_mean_size": 25.9}, "B2GP-PLYP-D3(BJ) against ωB97M-V": {"on_each_member's_sign": {"agree": 4, "disagree": 0}, "on_each_pair's_order": {"agree": 4, "disagree": 1, "too_close_to_tell": 1}, "mean_difference": -0.415, "mean_absolute_difference_as_percent_of_the_mean_size": 35.8, "mean_absolute_difference_in_changes_between_members_as_percent_of_their_mean_size": 127.8}, "CCSD(T) against ωB97M-V": {"on_each_member's_sign": {"agree": 4, "disagree": 0}, "on_each_pair's_order": {"agree": 6, "disagree": 0}, "mean_difference": -0.0775, "mean_absolute_difference_as_percent_of_the_mean_size": 6.1, "mean_absolute_difference_in_changes_between_members_as_percent_of_their_mean_size": 20.2}}}, {"quantity": "the threshold at 0 K of dissociative ionisation, in eV", "methods_and_checks": ["A threshold is the least energy that an electron has to bring for the parts at rest, with no barrier or resonance calculated, and a negative one means that the step gives out energy. Single points in PySCF, in a triple-zeta basis with diffuse functions (quadruple zeta for CCSD(T)), on ωB97X-D3(BJ) structures, with a shared spin–orbit shift and, unless the value is vertical, zero-point energy. A member may never have been made. Each ion has the lowest form that any start reached. Other isomers weren't searched for, and may lie lower. The check that follows covers only the members that are marked as within it. On 16 measured thresholds of dissociative ionisation (of halomethanes, three hydrides and three carbonyls), ωB97M-V is off by a mean of 0.25 eV (2.1%), which passes the limit of 3% that was set beforehand, as do its trends."], "members": [{"member": "e⁻ + CoF → Co⁺ + F + 2 e⁻", "note": "The methods disagree on the spin of CoF: the quintet is lower in B2GP-PLYP-D3(BJ), by up to 0.10 eV. The relaxed CoF is taken as the triplet in every method. In ωB97M-V, CoF is a mixture of spins (⟨S²⟩ is 2.34, against 2.00 for a pure triplet), and no energy is corrected for that.", "ωB97M-V": 12.12, "PBE0-D3(BJ)": 12.15, "r²SCAN-D4": 12.67, "B2GP-PLYP-D3(BJ)": 11.69, "CCSD(T)": 12.22}, {"member": "e⁻ + CoF(CO) → Co(CO)⁺ + F + 2 e⁻", "note": "ωB97M-V is 0.37 eV from CCSD(T) for this value, so the main value is unsure.", "ωB97M-V": 12.14, "PBE0-D3(BJ)": 12.28, "r²SCAN-D4": 12.85, "B2GP-PLYP-D3(BJ)": 12.45, "CCSD(T)": 12.51}, {"member": "e⁻ + CoF(CO)2 → Co(CO)2⁺ + F + 2 e⁻", "note": "In the reference determinant of B2GP-PLYP-D3(BJ), CoF(CO)2 is a mixture of spins (⟨S²⟩ is 2.24, against 2.00 for a pure triplet), which makes B2GP-PLYP-D3(BJ) less sure.", "ωB97M-V": 11.35, "PBE0-D3(BJ)": 11.45, "r²SCAN-D4": 12.04, "B2GP-PLYP-D3(BJ)": 11.3, "CCSD(T)": 11.64}, {"member": "e⁻ + CoF(CO)3 → Co(CO)3⁺ + F + 2 e⁻", "note": "The methods disagree on the spin of CoF(CO)3: the singlet is lower in B2GP-PLYP-D3(BJ), by up to 0.28 eV. The relaxed CoF(CO)3 is taken as the triplet in every method. ωB97M-V is 0.37 eV from CCSD(T) for this value, so the main value is unsure. Its own record has more doubts.", "ωB97M-V": 11.2, "PBE0-D3(BJ)": 11.33, "r²SCAN-D4": 11.94, "B2GP-PLYP-D3(BJ)": 11.21, "CCSD(T)": 11.58}], "agreement": {"margin": 0.05, "all methods": {"on_each_member's_sign": {"agree": 4, "disagree": 0}, "on_each_pair's_order": {"agree": 5, "disagree": 0, "too_close_to_tell": 1}}, "PBE0-D3(BJ) against ωB97M-V": {"on_each_member's_sign": {"agree": 4, "disagree": 0}, "on_each_pair's_order": {"agree": 5, "disagree": 0, "too_close_to_tell": 1}, "mean_difference": 0.1, "mean_absolute_difference_as_percent_of_the_mean_size": 0.9, "mean_absolute_difference_in_changes_between_members_as_percent_of_their_mean_size": 10.0}, "r²SCAN-D4 against ωB97M-V": {"on_each_member's_sign": {"agree": 4, "disagree": 0}, "on_each_pair's_order": {"agree": 5, "disagree": 0, "too_close_to_tell": 1}, "mean_difference": 0.672, "mean_absolute_difference_as_percent_of_the_mean_size": 5.7, "mean_absolute_difference_in_changes_between_members_as_percent_of_their_mean_size": 16.4}, "B2GP-PLYP-D3(BJ) against ωB97M-V": {"on_each_member's_sign": {"agree": 4, "disagree": 0}, "on_each_pair's_order": {"agree": 5, "disagree": 0, "too_close_to_tell": 1}, "mean_difference": -0.04, "mean_absolute_difference_as_percent_of_the_mean_size": 1.7, "mean_absolute_difference_in_changes_between_members_as_percent_of_their_mean_size": 63.5}, "CCSD(T) against ωB97M-V": {"on_each_member's_sign": {"agree": 4, "disagree": 0}, "on_each_pair's_order": {"agree": 5, "disagree": 0, "too_close_to_tell": 1}, "mean_difference": 0.285, "mean_absolute_difference_as_percent_of_the_mean_size": 2.4, "mean_absolute_difference_in_changes_between_members_as_percent_of_their_mean_size": 25.6}}}, {"quantity": "the threshold at 0 K of dissociative attachment, with the electron on what remains, in eV", "methods_and_checks": ["A threshold is the least energy that an electron has to bring for the parts at rest, with no barrier or resonance calculated, and a negative one means that the step gives out energy. Single points in PySCF, in a triple-zeta basis with diffuse functions (quadruple zeta for CCSD(T)), on ωB97X-D3(BJ) structures, with a shared spin–orbit shift and, unless the value is vertical, zero-point energy. A member may never have been made. Each ion has the lowest form that any start reached. Other isomers weren't searched for, and may lie lower. Thresholds of attachment aren't checked against measurements."], "members": [{"member": "e⁻ + CoF → Co⁻ + F", "note": "The methods disagree on the spin of CoF: the quintet is lower in B2GP-PLYP-D3(BJ), by up to 0.10 eV. The relaxed CoF is taken as the triplet in every method. In ωB97M-V, CoF is a mixture of spins (⟨S²⟩ is 2.34, against 2.00 for a pure triplet), and no energy is corrected for that.", "ωB97M-V": 3.87, "PBE0-D3(BJ)": 3.66, "r²SCAN-D4": 3.78, "B2GP-PLYP-D3(BJ)": 3.4, "CCSD(T)": 3.76}, {"member": "e⁻ + CoF(CO) → Co(CO)⁻ + F", "note": "In ωB97M-V, Co(CO)⁻ is a mixture of spins (⟨S²⟩ is 2.25, against 2.00 for a pure triplet), and no energy is corrected for that.", "ωB97M-V": 4.91, "PBE0-D3(BJ)": 4.68, "r²SCAN-D4": 4.57, "B2GP-PLYP-D3(BJ)": 4.99, "CCSD(T)": 4.6}, {"member": "e⁻ + CoF(CO)2 → Co(CO)2⁻ + F", "note": "The methods disagree on the spin of Co(CO)2⁻: the triplet is lower in B2GP-PLYP-D3(BJ), by up to 0.11 eV. The relaxed Co(CO)2⁻ is taken as the singlet in every method. In the reference determinant of B2GP-PLYP-D3(BJ), CoF(CO)2 is a mixture of spins (⟨S²⟩ is 2.24, against 2.00 for a pure triplet), which makes B2GP-PLYP-D3(BJ) less sure. Its own record has more doubts.", "ωB97M-V": 4.0, "PBE0-D3(BJ)": 3.72, "r²SCAN-D4": 3.67, "B2GP-PLYP-D3(BJ)": 4.01, "CCSD(T)": 3.87}, {"member": "e⁻ + CoF(CO)3 → Co(CO)3⁻ + F", "note": "The methods disagree on the spin of CoF(CO)3: the singlet is lower in B2GP-PLYP-D3(BJ), by up to 0.28 eV. The relaxed CoF(CO)3 is taken as the triplet in every method. ωB97M-V is 1.02 eV from CCSD(T) for this value, so the main value is unsure. Its own record has more doubts.", "ωB97M-V": 3.07, "PBE0-D3(BJ)": 2.58, "r²SCAN-D4": 2.02, "B2GP-PLYP-D3(BJ)": -0.75, "CCSD(T)": 2.06}], "agreement": {"margin": 0.05, "all methods": {"on_each_member's_sign": {"agree": 3, "disagree": 1}, "on_each_pair's_order": {"agree": 5, "disagree": 1}}, "PBE0-D3(BJ) against ωB97M-V": {"on_each_member's_sign": {"agree": 4, "disagree": 0}, "on_each_pair's_order": {"agree": 6, "disagree": 0}, "mean_difference": -0.302, "mean_absolute_difference_as_percent_of_the_mean_size": 7.6, "mean_absolute_difference_in_changes_between_members_as_percent_of_their_mean_size": 15.8}, "r²SCAN-D4 against ωB97M-V": {"on_each_member's_sign": {"agree": 4, "disagree": 0}, "on_each_pair's_order": {"agree": 5, "disagree": 1}, "mean_difference": -0.453, "mean_absolute_difference_as_percent_of_the_mean_size": 11.4, "mean_absolute_difference_in_changes_between_members_as_percent_of_their_mean_size": 51.2}, "B2GP-PLYP-D3(BJ) against ωB97M-V": {"on_each_member's_sign": {"agree": 3, "disagree": 1}, "on_each_pair's_order": {"agree": 6, "disagree": 0}, "mean_difference": -1.05, "mean_absolute_difference_as_percent_of_the_mean_size": 27.6, "mean_absolute_difference_in_changes_between_members_as_percent_of_their_mean_size": 215.6}, "CCSD(T) against ωB97M-V": {"on_each_member's_sign": {"agree": 4, "disagree": 0}, "on_each_pair's_order": {"agree": 6, "disagree": 0}, "mean_difference": -0.39, "mean_absolute_difference_as_percent_of_the_mean_size": 9.8, "mean_absolute_difference_in_changes_between_members_as_percent_of_their_mean_size": 51.0}}}]}